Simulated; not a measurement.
{"series": "Loss of NMe2 from Si(NMe2)ₙ as a radical, in the gas", "what_changes": "the number of ligands, n", "about": "These values are gathered from the members' own records, and the series may have further members that aren't given here. A pair of members is compared in the methods that have both. The methods disagree on it if two put it in opposite orders, each by more than any stated margin, and it's otherwise too close to tell if one is within that margin. Signs are counted likewise. A percentage is null where the mean size is within the margin. Agreement between methods doesn't show that they're right.", "quantities": [{"quantity": "the reaction's enthalpy at 298 K, in kJ/mol", "methods_and_checks": ["Single points, in Gaussian bases, on PBE0-D3(BJ) structures, with shared vibrational and spin–orbit terms. CCSD(T) is in a triple-zeta basis, with MP2's correction to quadruple zeta. A member may never have been made. The check that follows covers only the members that are marked as within it. On 36 measured main-group bond enthalpies (nearly all to H, halogens or alkyls, and none of them to Ga or In), ωB97M-V is off by a mean of 10 kJ/mol (3.1%), and passes the marks that were set beforehand."], "members": [{"member": "Si(NMe2)4", "ωB97M-V": 422.7, "PBE0-D3(BJ)": 390.5, "r²SCAN-D4": 373.0, "ωB97M(2)": 420.9, "CCSD(T)": 417.8}, {"member": "Si(NMe2)3", "ωB97M-V": 182.8, "PBE0-D3(BJ)": 198.3, "r²SCAN-D4": 196.4, "ωB97M(2)": 189.7, "CCSD(T)": 192.0}, {"member": "Si(NMe2)2", "ωB97M-V": 352.9, "PBE0-D3(BJ)": 331.5, "r²SCAN-D4": 319.8, "ωB97M(2)": 355.6, "CCSD(T)": 348.5}, {"member": "Si(NMe2)", "ωB97M-V": 385.6, "PBE0-D3(BJ)": 378.8, "r²SCAN-D4": 372.3, "ωB97M(2)": 386.0, "CCSD(T)": 381.7}], "agreement": {"margin": 4.0, "all methods": {"on_each_member's_sign": {"agree": 4, "disagree": 0}, "on_each_pair's_order": {"agree": 5, "disagree": 0, "too_close_to_tell": 1}}, "PBE0-D3(BJ) against ωB97M-V": {"on_each_member's_sign": {"agree": 4, "disagree": 0}, "on_each_pair's_order": {"agree": 6, "disagree": 0}, "mean_difference": -11.2, "mean_absolute_difference_as_percent_of_the_mean_size": 5.6, "mean_absolute_difference_in_changes_between_members_as_percent_of_their_mean_size": 21.0}, "r²SCAN-D4 against ωB97M-V": {"on_each_member's_sign": {"agree": 4, "disagree": 0}, "on_each_pair's_order": {"agree": 5, "disagree": 0, "too_close_to_tell": 1}, "mean_difference": -20.6, "mean_absolute_difference_as_percent_of_the_mean_size": 8.2, "mean_absolute_difference_in_changes_between_members_as_percent_of_their_mean_size": 27.9}, "ωB97M(2) against ωB97M-V": {"on_each_member's_sign": {"agree": 4, "disagree": 0}, "on_each_pair's_order": {"agree": 6, "disagree": 0}, "mean_difference": 2.05, "mean_absolute_difference_as_percent_of_the_mean_size": 0.9, "mean_absolute_difference_in_changes_between_members_as_percent_of_their_mean_size": 3.8}, "CCSD(T) against ωB97M-V": {"on_each_member's_sign": {"agree": 4, "disagree": 0}, "on_each_pair's_order": {"agree": 6, "disagree": 0}, "mean_difference": -1.0, "mean_absolute_difference_as_percent_of_the_mean_size": 1.7, "mean_absolute_difference_in_changes_between_members_as_percent_of_their_mean_size": 5.7}}}, {"quantity": "the length of the bond that breaks, in Å", "methods_and_checks": ["Relaxed in PBE0-D3(BJ), in the DFT code. On 33 measured gas-phase bond lengths, PBE0-D3(BJ) is off by a mean of 0.009 Å (0.5%), and passes the marks that were set beforehand."], "members": [{"member": "Si(NMe2)4", "PBE0-D3(BJ)": 1.72}, {"member": "Si(NMe2)3", "PBE0-D3(BJ)": 1.728}, {"member": "Si(NMe2)2", "PBE0-D3(BJ)": 1.73}, {"member": "Si(NMe2)", "PBE0-D3(BJ)": 1.71}]}]}